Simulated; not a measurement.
{"formula": "Mg2Pd21P6", "space_group": "Fm-3m", "property": "electric field gradients and quadrupole couplings", "method": {"name": "r²SCAN", "program": "dft", "known_error": "In our tests on 74 crystals, 83 quadrupole couplings of various elements lay typically 10% from the measured ones, and within 25% four times in five, though small ones can be far off."}, "notes": ["The gradients are for atoms at rest. Vzz is the tensor's principal value of largest size. A site's number counts its element's sites in the structure's order."], "caution": "Some of these results are doubtful; see the notes after them.", "values": {"sites": {"Mg": {"Vzz_1e21_V_per_m2": 0.0}, "Pd1": {"Vzz_1e21_V_per_m2": 0.0}, "Pd2": {"Vzz_1e21_V_per_m2": null}, "Pd3": {"Vzz_1e21_V_per_m2": null}, "P": {"Vzz_1e21_V_per_m2": 1.93, "asymmetry": 0.0, "Vzz_axis": "along ⟨100⟩"}}}, "structure": {"cell": {"a": 12.004}, "sites": [["Mg", "8c", 0.25, 0.25, 0.25], ["Pd", "4a", 0, 0, 0], ["Pd", "32f", 0.3829, 0.3829, 0.3829], ["Pd", "48h", 0, 0.1721, 0.1721], ["P", "24e", 0.2628, 0, 0]], "relaxed_in": "r²SCAN", "starting_structure": "a calculated one from the Alexandria database"}, "ground_state": {"method": "r²SCAN", "program": "dft", "energy_above_hull_meV_per_atom": 2, "magnetic_order": "none"}, "notes_on_the_results": {"notes": ["In 10²¹ V/m², Vzz comes out as +0.85 (asymmetry 0.00) at Pd2 and +6.27 (asymmetry 0.22) at Pd3. That isn't given as a value, since it's what is left of large parts that cancel, on which our codes have disagreed.", "Among the atoms of P, Vzz lies along 3 different directions.", "By Löwdin's projections, P's p orbital along the axis of Vzz holds 1.17 electrons, and the two across it 1.21 each on average. These counts move charge from anions to cations, so they compare only between sites with like neighbours, and to about 0.03 electron. In our tests an imbalance of under 0.2 electron followed the gradient poorly."]}, "run_times": {"this_property": ["r²SCAN single point with electric field gradients (29 atoms, 6×6×6 k-mesh): 16 s on 16 vCPUs (Intel Xeon).", "r²SCAN single point with electric field gradients (29 atoms, 5×5×5 k-mesh): 27 s on 4 vCPUs (Intel Xeon).", "r²SCAN single point (29 atoms, 6×6×6 k-mesh): 25 s on 16 vCPUs (Intel Xeon).", "Together these used 13 vCPU-minutes."]}}